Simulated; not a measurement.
{"formula": "SnSe", "space_group": "Pnma", "property": "point defect", "of": {"defect": "Sn vacancy"}, "method": {"name": "r²SCAN+rVV10 supercell at one k-point, searched from several starting structures in PBEsol, corrected for its size, and set against HSE06's band edges", "program": "VASP 6.6.1, with our DFT code for the band edges and the permittivity, and pydefect 0.10.1 for the correction"}, "notes": ["Charges from +2 to −2 were calculated, in a supercell of 48 atoms whose images lie 10.0 Å apart. There, at one mean-value k-point, away from Γ, VASP relaxed 26 defect structures with PBEsol, and then, with r²SCAN+rVV10, the best at each charge that the defect held. A relaxation stops, often at its first step in the second functional, once it is predicted to gain under 4 meV more in the first or 8 meV in the second, and that gain is counted. One that runs out of steps may have up to 50 meV left. The size correction (after Kumagai and Oba) uses a static permittivity of 26 to 37 by axis.", "At a charge of 0 or above, the vacancy's holes can bond the anions around it in many ways. So further starting structures brought those anions together, or moved one towards the empty site. The most promising new structures, if any, were also relaxed in r²SCAN+rVV10, and count where it finds them clearly lower. A still lower one isn't ruled out.", "Only the nearest neighbours are listed, so longer bonds may be left out."], "caution": "The crystal's structure or ground state is in some doubt; see the notes after the results.", "structure": {"cell": {"a": 11.528, "b": 4.121, "c": 4.577}, "sites": [["Sn", "4c", 0.1179, 0.25, 0.1162], ["Se", "4c", 0.3536, 0.25, 0.0145]], "relaxed_in": "r²SCAN+rVV10", "starting_structure": "a calculated one from the Open Quantum Materials Database"}, "values": {"host_band_gap_eV": 1.04, "stable_charges": [0, -2], "further_charges_may_be_stable": true, "transition_levels": [{"charges": "0/-2", "above_valence_band_eV": 0.06, "below_conduction_band_eV": 0.99}], "formation_energy_with_fermi_level_at_valence_band_top_eV": {"+2": 1.66, "+1": 2.21, "0": 1.57, "-2": 1.69}, "formation_energy_with_fermi_level_in_mid_gap_eV": 0.64, "growth_for_these_energies": {"favours_the_defect": "most", "chemical_potentials_from_elements_at_0_K_eV": {"Sn": -0.58}, "in_equilibrium_with": ["solid SnSe₂ from the Materials Project"]}, "opposite_growth": {"chemical_potentials_from_elements_at_0_K_eV": {"Sn": 0.0}, "in_equilibrium_with": ["elemental Sn"], "adds_to_formation_energy_eV": 0.58}}, "ground_state": {"method": "r²SCAN+rVV10", "program": "our DFT code", "energy_above_hull_meV_per_atom": 0, "magnetic_order": "none"}, "notes_on_the_results": {"notes": ["Aligned by the mean electrostatic potential, HSE06's valence-band top lies 0.12 eV below r²SCAN+rVV10's, and its conduction-band bottom 0.06 eV above r²SCAN+rVV10's, whose gap is 0.87 eV with the supercell's settings. These values leave out spin–orbit coupling, which narrows the ground state's gap by 0.03 eV. Unless it is said below, a deep level stays put while those edges move, so its depth changes by that edge's shift.", "The level (0/−2) takes more than one electron at once, but there the charge −1 lies 0.03 eV higher by a hydrogen-like estimate, so near that a negative U isn't shown. No positive state was found to be stable in the gap (though the crossing (+2/0) lies only 0.04 eV inside the valence band).", "At a charge of −2, its 3 nearest Se (at first 2.77 Å away) move about 0.05 Å outwards. At a charge of 0, its 3 nearest Se (at first 2.77 Å away) move by up to 0.2 Å outwards and 0.7 Å inwards, and two Se have formed a bond of 2.59 Å.", "At a charge of +2 it or the atoms near it can rearrange, but the best such structure that was found misses being stable by 0.09 eV where it comes nearest: one Se atom nearby moves 2.5 Å, into the empty site, and then has 2 Se at 2.40 Å.", "With the Fermi level less than 0.20 eV below the conduction-band bottom its energy is below zero, so it would form until it had pushed the Fermi level back.", "The remaining notes are on the crystal's structure and ground state.", "The crystal's relaxation began in space group Pmc2_1 with 8 atoms in the primitive cell, and ended within 0.03 Å of the higher symmetry of space group Pnma.", "At its size, the gap in r²SCAN+rVV10 is typically 20 to 40% too narrow, by our tests, and can be under half the real one."], "on_the_method": {"known_error": "This sort of defect wasn't checked systematically, but donors' levels deeper than 0.1 eV were 0.4 eV from measured ones on average, and anion vacancies' 0.6 eV; formation energies were 0.5 eV off for Schottky and Frenkel pairs, nearly all in halides, and a like calculation of neutral oxygen vacancies was 0.8 eV off."}}, "run_times": {"this_property": ["Our DFT code, r²SCAN single point, 2 runs (8 atoms): 8 s (48 k-points) and 13 s (192 k-points) on 4 vCPUs (AMD EPYC).", "Our DFT code, r²SCAN single point with band energies, 3 runs (8 atoms, 48 k-points): from 11 s (bands at 27 k-points) to 17 s (bands at 50 k-points) on 4 vCPUs (AMD EPYC), summing to 45 s.", "Our DFT code, HSE06 single point with band energies (8 atoms, 72 k-points, bands at 5 k-points): 94 s on 16 vCPUs (AMD EPYC).", "Our DFT code, r²SCAN single point with band energies (8 atoms, 96 k-points, bands at 4 k-points): 16 s on 4 vCPUs (Intel Xeon).", "Our DFT code, r²SCAN DFPT Γ-point phonons, permittivity and Born charges with their ground state (8 atoms, 100 k-points, 440-point k-mesh for the density and further k-points of its own for the field's response): 2.2 min on 16 vCPUs (AMD EPYC).", "pydefect, finite-size charge corrections, 19 runs: 2 to 3 s each on 4 vCPUs, summing to 49 s.", "Its runs, timed or not, include those on the perfect crystal, and any on an element, but not those behind its hull of competing phases."]}}